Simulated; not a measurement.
{"formula": "TlV5Se8", "space_group": "Cm", "property": "band gap", "method": {"name": "HSE06, without phonons or spin–orbit coupling, but for the values that name the coupling", "program": "dft", "known_error": "In our tests on 44 magnetic insulators of 3d metals, HSE06 missed the measured gap, mostly an edge of absorption, by 0.7 eV on average, and was usually too wide."}, "notes": ["The least direct gap is taken within one spin.", "HSE06's band edges were sought on its k-mesh, at points where the ground state's bands lie at or near their edges, and where its own levels pointed to a narrower gap. So a place that symmetry doesn't fix is usually taken from those bands, and is only rough.", "HSE06 can open a false gap in a magnetic chalcogenide, pnictide or intermetallic compound of V, Cr, Fe, Co or Ni that is really a metal, or make a real gap far too wide: in one of our tests three times the measured one.", "That is with the moments along c, and is only an estimate, since a magnet's band edges may be other states in the two methods.", "Coordinates of k are in the reciprocal axes of the conventional cell.", "The remaining notes are on the crystal's structure and ground state.", "r²SCAN can choose the wrong magnetic order, or give one to a crystal that really has none."], "caution": "Some of these results are doubtful; see the notes after them.", "structure": {"cell": {"a": 18.847, "b": 3.663, "c": 8.948, "beta": 105.18}, "sites": [["Tl", "2a", 0, 0, 0], ["V", "2a", 0.1489, 0, 0.4674], ["V", "2a", 0.2003, 0, 0.8307], ["V", "2a", 0.4818, 0, 0.4924], ["V", "2a", 0.7762, 0, 0.1293], ["V", "2a", 0.8431, 0, 0.5043], ["Se", "2a", 0.0646, 0, 0.6443], ["Se", "2a", 0.2543, 0, 0.3269], ["Se", "2a", 0.3263, 0, 0.9931], ["Se", "2a", 0.4067, 0, 0.6799], ["Se", "2a", 0.5727, 0, 0.3102], ["Se", "2a", 0.6512, 0, 0.9732], ["Se", "2a", 0.7325, 0, 0.6436], ["Se", "2a", 0.9154, 0, 0.3141]], "relaxed_in": "r²SCAN", "starting_structure": "a measured one from the Crystallography Open Database"}, "values": {"band_gap_eV": 0.83, "gap_type": "indirect", "valence_top_at": "zone-boundary point k = (0, 0, 0.5)", "conduction_bottom_at": "zone-boundary point k = (1, 0, 0)", "least_direct_gap_eV": 0.9, "least_direct_gap_at": "near k = (0.93, 0.02, 0.11)", "band_gap_with_spin_orbit_eV": 0.82}, "ground_state": {"method": "r²SCAN", "program": "dft", "energy_above_hull_meV_per_atom": 4, "band_gap_eV": 0.14, "band_gap_with_spin_orbit_eV": 0.13, "magnetic_order": "ferromagnetic", "kind_of_order_is_decided_in_this_method": false}, "notes_on_the_results": {"notes": ["Both edges belong to the majority spin.", "HSE06's state is the lower of two that were found with the d or f orbitals filled differently, by 7 meV per atom.", "The gap with spin–orbit coupling is HSE06's, less the 0.01 eV that the coupling takes from the gap in r²SCAN on this structure.", "The coupling changes the ground state's gap, and its direct gaps on average, by so little that the bands are taken not to be inverted by it.", "The remaining notes are on the crystal's structure and ground state.", "Its volume ends 8% larger than in the measured structure from which it began, which is beyond the usual error.", "The crystal's relaxation began in space group C2/m with 14 atoms in the primitive cell, and didn't keep that symmetry.", "The magnetic order is undecided, since an order that lay near or below parallel spins in rougher runs has no final run on this structure.", "Calculated moments can open a gap as narrow as this crystal's in one that is really a metal, as r²SCAN's do in TaSe₂, though a real gap may also be wider."]}, "run_times": {"this_property": ["HSE06 single point with band energies (14 atoms, 36 k-points, bands at 5 k-points, spin-polarised): 3.4 min on 16 vCPUs (AMD EPYC).", "PBEsol+U single point, 6 runs (14 atoms, 10 k-points, spin-polarised): 14 to 29 s each on 4 vCPUs (AMD EPYC), summing to 2.4 min.", "PBEsol+U search for the lowest filling of the orbitals (14 atoms, 10 k-points, spin-polarised, light settings): 3.5 min on 4 vCPUs (AMD EPYC).", "HSE06 single point with band energies, 4 runs (14 atoms, 36 k-points, spin-polarised): from 17 min (bands at 5 k-points) to 29 min (bands at 15 k-points) on 16 vCPUs (AMD EPYC), summing to 99 min.", "Together these used 28 vCPU-hours."]}}